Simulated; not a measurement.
{"formula": "Eu2RhSbO7", "space_group": "Imma", "property": "plasma frequency and Fermi velocity", "method": {"name": "r²SCAN", "program": "The DFT code and BoltzTraP2 26.3.1", "known_error": "In our tests on 28 metals, its plasma frequencies missed the measured ones by 13% in the median and were mostly too high, most of all in the magnets Fe and FeSn, at 1.7 and 2.6 times the measured."}, "notes": ["BoltzTraP2 interpolated the bands from 2197 irreducible k-points. The sums over the Fermi surface are at 300 K, without spin–orbit coupling. The plasma frequency is Drude's, unscreened. All electrons are taken to have one mean free path λ, which isn't calculated. Correlations that make electrons heavier are left out.", "r²SCAN puts europium's filled 4f states too high, so the real crystal may be a semiconductor, with no Fermi surface.", "These are the figures of the magnetic order that is given, and can change much with that order.", "The remaining notes are on the crystal's structure and ground state.", "r²SCAN can make the volume of a compound of divalent Eu 5% too small. It also binds trivalent Eu too weakly, by about 0.6 eV for each Eu atom beyond its usual error, in our test against measurement.", "r²SCAN can choose the wrong magnetic order in a metal."], "caution": "The crystal's structure or ground state is in some doubt; see the notes after the results.", "structure": {"cell": {"a": 7.277, "b": 7.416, "c": 10.355}, "sites": [["Eu", "4a", 0, 0, 0], ["Eu", "4c", 0.25, 0.25, 0.25], ["Rh", "4d", 0.25, 0.25, 0.75], ["Sb", "4b", 0, 0, 0.5], ["O", "4e", 0, 0.25, 0.125], ["O", "4e", 0, 0.25, 0.4255], ["O", "4e", 0, 0.25, 0.833], ["O", "16j", 0.2023, 0.0405, 0.6248]], "relaxed_in": "r²SCAN", "starting_structure": "a guess, made by putting other elements into another crystal's structure, and relaxing or resizing it with learned potentials"}, "values": {"plasma_frequency_eV": 0.76, "rms_fermi_velocity_1e5_m_per_s": 0.65, "resistivity_times_mean_free_path_1e-16_ohm_m2": 74.2, "lowest_plasma_frequency_eV": 0.42, "highest_plasma_frequency_eV": 1.16, "resistivity_times_mean_free_path_along_best_axis_1e-16_ohm_m2": 37.3, "resistivity_times_mean_free_path_along_worst_axis_1e-16_ohm_m2": 152, "spin_polarisation_of_current_percent": 100}, "ground_state": {"method": "r²SCAN", "program": "dft", "energy_above_hull_meV_per_atom": 0, "magnetic_order": "ferromagnetic"}, "notes_on_the_results": {"notes": ["The plasma frequency is 1.16 eV along a, 0.44 along c and 0.42 along b, with a root mean square of 0.76.", "The resistivity times λ is 37.3 × 10⁻¹⁶ Ω m² along a, 141 along b and 152 along c, with a harmonic mean of 74.2.", "The mean plasma frequency is 0.76 eV for the majority spin and 0.01 eV for the minority spin, which add in squares. In these sums the two spins have 0.67 and 0.00 states per eV and atom. With one relaxation time, the current's spin polarisation is 100%, in favour of the majority spin.", "The remaining notes are on the crystal's structure and ground state.", "Its Eu has a moment of about 6 μB, which marks it as trivalent, or nearly so. The real trivalent ion has no moment in its ground state, since its orbital moment, which is left out here, cancels its spin. r²SCAN also puts its one empty majority-spin 4f level at or just above the Fermi level, which closes any real gap or makes it far too narrow.", "r²SCAN puts europium's filled 4f states too high, which often closes a gap, and then makes its magnetic order unreliable. In that functional the crystal's electrons nearly fill whole bands, so the real one may well be a semiconductor."]}, "run_times": {"this_property": ["r²SCAN single point with band energies, 17 runs (22 atoms, 384 k-points, spin-polarised): from 30 s (bands at 58 k-points) to 5.3 min (bands at 320 k-points) on 16 vCPUs, summing to 36 min.", "BoltzTraP2, band interpolation and Boltzmann transport, 5 runs (22 atoms, 10 bands): from 3 s (58 irreducible k-points) to 25 s (2,197 irreducible k-points) on 4 vCPUs (AMD EPYC), summing to 42 s.", "Together these used 9.6 vCPU-hours."]}}